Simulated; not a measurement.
{"formula": "KNaBeI4", "space_group": "P2_1/m", "property": "relaxed structure and formation energy", "method": {"name": "r²SCAN+rVV10", "program": "our DFT code"}, "notes": ["A learned potential took the relaxation's first steps, and DFT finished it. No distortion of lower symmetry was looked for, except any that an order of spins or orbitals brings, so the crystal may be unstable against one.", "The values with spin–orbit coupling rest on a further run, with no atom moved. All the others leave it out. In our tests on six compounds, our DFT code and VASP differed by 0.01 eV per atom on average in the coupling's effect on the formation energy.", "The hull is built from a list of measured and predicted phases of these elements, in the same method. Most of those were relaxed by a learned potential and then loosely by DFT, which in a few left the potential's cell as it was.", "A label such as I1 counts that element's sites, in the structure's order.", "The formation energy is relative to bcc K, bcc Na, hcp Be and solid I₂.", "Our list of phases has no other structure of this formula, so none was compared.", "The gap of a halide in r²SCAN+rVV10 is typically 25 to 35% too narrow, by our tests.", "With spin–orbit coupling a gap in r²SCAN+rVV10 is usually too narrow, so it needn't be nearer the real one than the gap without."], "values": {"formation_energy_eV_per_atom": -1.174, "energy_above_hull_meV_per_atom": 15, "cohesive_energy_eV_per_atom": 2.85, "band_gap_eV": 4.42, "gap_is_direct": true, "least_direct_gap_eV": 4.42, "density_g_per_cm3": 3.86, "volume_Å3_per_atom": 35.53, "magnetic_order": "none", "formation_energy_with_spin_orbit_eV_per_atom": -1.158, "band_gap_with_spin_orbit_eV": 4.2, "least_direct_gap_with_spin_orbit_eV": 4.2, "dimensions_of_bonding": 3, "is_polar": false, "nearest_neighbours_Å": {"Be–I": 2.4, "Na–I": 3.15, "K–I": 3.45}, "neighbours": {"K": "8 I (6 at 3.45 to 3.57 and 2 at 4.07 Å) and 1 Be at 4.04 Å [1 more I at 4.58 Å]", "Na": "6 I at 3.15 to 3.33 Å [NaI₆ trigonal prism]", "Be": "4 I (1 at 2.40 and 3 at 2.43 Å) [BeI₄ tetrahedron, angles 105 to 112°]", "I1": "1 Be at 2.43 Å, 1 Na at 3.23 Å and 3 K (1 at 3.51 and 2 at 4.07 Å)", "I2": "1 Be at 2.40 Å, 1 Na at 3.15 Å and 1 K at 3.45 Å", "I3": "1 Be at 2.43 Å, 2 Na at 3.32 and 3.33 Å and 2 K at 3.56 and 3.57 Å"}, "shortest_distances_of_other_pairs_Å": {"Na–Be": 3.81}, "lowest_mixture_of_other_formulas": [{"formula": "K2BeI4", "space_group": "P2_1/m", "share_of_atoms": 0.5, "formation_energy_eV_per_atom": -1.259, "structure_is_by_analogy": true}, {"formula": "NaI", "space_group": "Fm-3m", "share_of_atoms": 0.286, "formation_energy_eV_per_atom": -1.472, "structure_is_from": "the Materials Project"}, {"formula": "BeI2", "space_group": "I4_1/acd", "share_of_atoms": 0.214, "formation_energy_eV_per_atom": -0.65, "structure_is_from": "the Materials Project"}], "energy_above_that_mixture_meV_per_atom": 15}, "structure": {"cell": {"a": 7.317, "b": 7.816, "c": 9.131, "beta": 107.72}, "sites": [["K", "2e", 0.2489, 0.25, 0.438], ["Na", "2e", 0.2688, 0.25, 0.9437], ["Be", "2e", 0.7165, 0.25, 0.8137], ["I", "2e", 0.9048, 0.25, 0.6353], ["I", "2e", 0.918, 0.25, 0.0762], ["I", "4f", 0.4961, 0.504, 0.2347]], "relaxed_in": "r²SCAN+rVV10", "before_relaxation": {"source": "a calculated one from the Alexandria database", "space_group": "P2_1/m", "cell": {"a": 7.501, "b": 8.036, "c": 9.407, "beta": 107.6}, "sites": [["K", "2e", 0.249, 0.25, 0.4374], ["Na", "2e", 0.2695, 0.25, 0.9454], ["Be", "2e", 0.7216, 0.25, 0.815], ["I", "2e", 0.9093, 0.25, 0.6439], ["I", "2e", 0.9181, 0.25, 0.0703], ["I", "4f", 0.4868, 0.5094, 0.2322]]}}, "notes_on_the_results": {"notes": ["Through its 6 I, Na shares edges with 2 Na and 2 Be, and corners with 2 Be. Through its 4 I, Be shares edges with 2 Na, and corners with 2 Na. That count leaves out K.", "No moments survive from a start with parallel spins.", "The band gap is direct, at Γ."], "on_the_method": {"known_error": "On compounds with a large volume per atom in our tests, it missed measured formation enthalpies by 0.06 eV per atom and volumes by 1.7% on average. Its competing phases and elements may have used any of our builds. Put on one zero, their energies agreed within 0.13 meV per atom in nine of ten, but about one magnetic run in fifty ended in another state."}}, "run_times": {"relaxation_and_ground_state": ["The learned potential PET-MAD, first guess at the structure, which DFT may not use (14 atoms): 12 s on 4 vCPUs (AMD EPYC).", "Our DFT code, r²SCAN+rVV10 single point (14 atoms, 3×3×3 k-mesh, spin-polarised): 13 s on 16 vCPUs (Intel Xeon).", "Our DFT code, r²SCAN+rVV10 single point (14 atoms, 18 k-points): 11 s on 4 vCPUs (Intel Xeon).", "Our DFT code, r²SCAN+rVV10 relaxation, 2 runs (14 atoms): 10 s (3×3×3 k-mesh, 6 steps) and 11 s (80 k-points, 2 steps) on 16 vCPUs (Intel Xeon).", "Our DFT code, r²SCAN+rVV10 single point with band energies, 2 runs (14 atoms, 24 k-points): 7 s (bands at 22 k-points) and 15 s (bands at 73 k-points) on 16 vCPUs (Intel Xeon).", "Our DFT code, r²SCAN+rVV10+SOC single point with band energies, 2 runs (14 atoms, 18 k-points): 12 s (with a search for the band edges over many further k-points) and 20 s (bands at 14 k-points) on 16 vCPUs.", "Together these used 25 vCPU-minutes."]}}